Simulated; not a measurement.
{"series": "Planar faults in fcc Ir", "what_changes": "the fault or slip", "about": "These values are gathered from the members' own records, and the series may have further members that aren't given here. A pair of members is compared in the methods that have both. The methods disagree on it if two put it in opposite orders, each by more than any stated margin, and it's otherwise too close to tell if one is within that margin. Signs are counted likewise. A percentage is null where the mean size is within the margin. Agreement between methods doesn't show that they're right.", "quantities": [{"quantity": "the fault's energy, in mJ/m²", "methods_and_checks": ["r²SCAN relaxed a member in our DFT code, with plane waves and PAW, and any other functional is a single point on that structure, scaled to its own volume but for HSE06 and TASK. Against measured intrinsic faults in eight fcc metals, three of them from compilations, the median error was 7% (11 mJ/m²) in r²SCAN, 9% in PBEsol and 21% in RPBE. Other stackings weren't checked, nor any hcp metal but Co."], "members": [{"member": "coherent twin boundary on (1 1 1)", "r2SCAN": 203.0, "PBEsol": 181.0, "RPBE": 167.0, "LDA": 187.0}, {"member": "extrinsic stacking fault on (1 1 1)", "r2SCAN": 408.0, "PBEsol": 364.0, "RPBE": 336.0, "LDA": 375.0}, {"member": "inclusion of four hexagonally stacked layers on (1 1 1)", "r2SCAN": 937.0, "PBEsol": 828.0, "RPBE": 761.0, "LDA": 852.0}, {"member": "intrinsic stacking fault on (1 1 1)", "r2SCAN": 437.0, "PBEsol": 387.0, "RPBE": 357.0, "LDA": 398.0, "r2SCAN in VASP": 439.0}, {"member": "twin lamella three spacings thick on (1 1 1)", "r2SCAN": 393.0, "PBEsol": 350.0, "RPBE": 324.0, "LDA": 361.0}], "agreement": {"margin": 2.0, "all methods": {"on_each_member's_sign": {"agree": 5, "disagree": 0}, "on_each_pair's_order": {"agree": 10, "disagree": 0}}, "PBEsol against r2SCAN": {"on_each_member's_sign": {"agree": 5, "disagree": 0}, "on_each_pair's_order": {"agree": 10, "disagree": 0}, "mean_difference": -53.6, "mean_absolute_difference_as_percent_of_the_mean_size": 11.3, "mean_absolute_difference_in_changes_between_members_as_percent_of_their_mean_size": 12.0}, "RPBE against r2SCAN": {"on_each_member's_sign": {"agree": 5, "disagree": 0}, "on_each_pair's_order": {"agree": 10, "disagree": 0}, "mean_difference": -86.6, "mean_absolute_difference_as_percent_of_the_mean_size": 18.2, "mean_absolute_difference_in_changes_between_members_as_percent_of_their_mean_size": 19.2}, "LDA against r2SCAN": {"on_each_member's_sign": {"agree": 5, "disagree": 0}, "on_each_pair's_order": {"agree": 10, "disagree": 0}, "mean_difference": -41.0, "mean_absolute_difference_as_percent_of_the_mean_size": 8.6, "mean_absolute_difference_in_changes_between_members_as_percent_of_their_mean_size": 9.6}}}]}